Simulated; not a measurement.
{"formula": "Sb(SeO3)F", "space_group": "P2_1/m", "property": "Seebeck coefficient against doping and temperature", "of": {"carriers": "holes"}, "method": {"name": "Boltzmann equation at a constant relaxation time, on r²SCAN's bands with spin–orbit coupling and without rVV10", "program": "The DFT code and BoltzTraP2 26.3.1", "known_error": "In our only tests with gaps over 1 eV in r²SCAN, on three oxides and TiCoSb, whose gaps reach 2.2 eV, it fell short of all 14 measured coefficients, typically by a third."}, "notes": ["BoltzTraP2 interpolated the bands from 679 k-points that symmetry leaves distinct, and misses further points near the edges by about 1 meV.", "Each mass is that of one parabolic band with as many holes and the same conductivity or Seebeck coefficient.", "The values without an axis are for grains of all orientations side by side. In so low a symmetry the axes are the conductivity's principal ones, which are found anew at each doping and temperature.", "While one sign of carrier conducts, the coefficient depends on how the relaxation time changes with energy, and not on its length. The second set of values has scattering in proportion to the density of states, which in doped crystals missed measurements by more, nearly always falling short, and sometimes had the wrong sign.", "Doping only moves the Fermi level in the static crystal's bands, which is crude at 10²¹ per cm³. Phonon drag and polarons are left out, and whether the crystal can be so doped or so heated isn't calculated.", "The remaining notes are on the crystal's structure and ground state.", "The gap in r²SCAN+rVV10 is typically 20 to 30% too narrow, by our tests."], "caution": "Some of these results are doubtful; see the notes after them.", "values": {"net_doping_per_cm3": [1e+18, 1e+19, 1e+20, 1e+21], "seebeck_coefficient_microvolt_per_K": {"300 K": [648, 450, 260, 119], "600 K": [760, 561, 365, 182], "900 K": [804, 605, 408, 213]}, "seebeck_coefficient_with_scattering_by_density_of_states_microvolt_per_K": {"300 K": [573, 376, 186, 63], "600 K": [689, 491, 297, 136], "900 K": [760, 562, 366, 186]}, "seebeck_coefficient_by_axis_microvolt_per_K": {"best conducting": {"300 K": [651, 454, 264, 125], "600 K": [766, 568, 371, 187], "900 K": [808, 610, 412, 217]}, "second": {"300 K": [631, 433, 241, 91], "600 K": [731, 533, 337, 158], "900 K": [785, 586, 389, 199]}, "third": {"300 K": [646, 448, 256, 95], "600 K": [735, 537, 340, 152], "900 K": [775, 577, 379, 185]}}, "conductivity_over_relaxation_time_1e18_per_ohm_m_s": {"300 K": [0.021, 0.21, 2.0, 18], "600 K": [0.018, 0.18, 1.8, 17], "900 K": [0.016, 0.16, 1.6, 16]}, "conductivity_over_relaxation_time_by_axis_1e18_per_ohm_m_s": {"best conducting": {"300 K": [0.049, 0.49, 4.8, 44], "600 K": [0.044, 0.44, 4.4, 43], "900 K": [0.041, 0.41, 4.1, 40]}, "second": {"300 K": [0.0092, 0.091, 0.88, 6.3], "600 K": [0.0064, 0.064, 0.63, 5.3], "900 K": [0.0052, 0.052, 0.51, 4.7]}, "third": {"300 K": [0.0048, 0.048, 0.47, 3.8], "600 K": [0.0037, 0.037, 0.36, 3.1], "900 K": [0.003, 0.03, 0.29, 2.6]}}, "fermi_level_below_the_valence_band_top_eV": {"300 K": [-0.13, -0.07, 0.0, 0.09], "600 K": [-0.32, -0.2, -0.08, 0.06], "900 K": [-0.54, -0.36, -0.18, 0.02]}, "conductivity_mass_in_electron_masses": {"300 K": [1.3, 1.3, 1.4, 1.6], "600 K": [1.6, 1.6, 1.6, 1.7], "900 K": [1.7, 1.7, 1.7, 1.8]}, "seebeck_mass_in_electron_masses": {"300 K": [3.3, 3.3, 3.4, 4.5], "600 K": [3.9, 3.9, 4.0, 4.1], "900 K": [3.7, 3.7, 3.7, 3.6]}, "highest_power_factor_over_relaxation_time_1e10_W_per_m_K2_s": {"300 K": 25, "600 K": 56, "900 K": 71}, "doping_at_that_power_factor_per_cm3": {"300 K": 1e+21, "600 K": 1e+21, "900 K": 1e+21}, "seebeck_coefficient_at_that_power_factor_microvolt_per_K": {"300 K": 119, "600 K": 182, "900 K": 213}, "gap_of_these_bands_eV": 3.95}, "structure": {"cell": {"a": 4.439, "b": 6.844, "c": 6.535, "beta": 100.81}, "sites": [["Sb", "2e", 0.152, 0.25, 0.3465], ["Se", "2e", 0.8163, 0.25, 0.8412], ["O", "2e", 0.1451, 0.25, 0.0339], ["O", "4f", 0.0944, 0.5665, 0.3112], ["F", "2e", 0.7015, 0.25, 0.2707]], "relaxed_in": "r²SCAN+rVV10", "starting_structure": "a calculated one, made by putting other elements into a structure from the Materials Project or the Crystallography Open Database and relaxing it with the learned potential PET-OMat"}, "ground_state": {"method": "r²SCAN+rVV10", "program": "dft", "energy_above_hull_meV_per_atom": 45, "magnetic_order": "none"}, "notes_on_the_results": {"notes": ["The bands have a gap of 3.95 eV, against a gap of 3.99 eV without spin–orbit coupling.", "Within 0.3 eV of their top, the valence bands have maxima at a point near k = (0.49, 0.42, −0.02) (2 valleys). Here k is in the reciprocal axes of the conventional cell. Valleys with a barrier of under 15 meV between them count as one.", "The highest power factor is sought among the dopings of 10¹⁷ to 10²¹ per cm³ that give the coefficient the carriers' own sign, and leave the Fermi level within 0.5 eV of the gap. At 300, 600 and 900 K it is still rising at one of those limits."]}, "run_times": {"this_property": ["r²SCAN single point, 2 runs (12 atoms): 8 s (48 k-points) and 15 s (216 k-points) on 4 vCPUs (AMD EPYC).", "r²SCAN single point with band energies (12 atoms, 48 k-points, bands at 125 k-points): 10 s on 16 vCPUs (AMD EPYC).", "r²SCAN single point with band energies, 2 runs (12 atoms, 48 k-points): 8 s (bands at 15 k-points) and 11 s (bands at 48 k-points) on 4 vCPUs (AMD EPYC).", "r²SCAN+SOC single point with band energies, 4 runs (12 atoms, 48 k-points): from 20 s (bands at 70 k-points) to 73 s (bands at 295 k-points) on 16 vCPUs (Intel Xeon), summing to 3.0 min.", "BoltzTraP2, band interpolation and Boltzmann transport (12 atoms, 10 bands, 679 irreducible k-points): 42 s on 4 vCPUs (AMD EPYC).", "BoltzTraP2, band interpolation and search for valleys (12 atoms, 10 bands, 679 irreducible k-points): 34 s on 4 vCPUs (AMD EPYC).", "Together these used 58 vCPU-minutes."]}}